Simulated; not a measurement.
{"formula": "Zn2MoO4(TeO3)", "space_group": "P2_1", "property": "an insulator's quasiparticle gap, as photoemission measures it", "method": {"name": "G₀W₀, starting from the crystal as relaxed in r²SCAN", "program": "dft", "settings": {"start": "HSE06"}, "as_run": ["G₀W₀ from HSE06, by the DFT code, on the structure that r²SCAN relaxed in the DFT code, with the screening's full dependence on frequency and without spin–orbit coupling or phonons."], "by_quantity": ["band gap, least direct gap: G₀W₀ from HSE06"], "in_general": "One step of many-body perturbation theory corrects a starting functional's band edges for screened exchange and correlation. Excitons, phonons and spin–orbit coupling, which usually lower absorption edges, are left out. Started from r²SCAN it averaged 0.1 eV above 24 simple solids' measured gaps, and started from HSE06 0.3, scattering by 0.2. From r²SCAN, shallow filled d levels left gaps too narrow, by 1.4 eV in CuCl and 0.5 in ZnO, probably partly because our basis is incomplete. The DFT code calculates the quasiparticle levels. Our own scripts extrapolate them in plane waves and k-points, interpolate the corrections onto the crystal's denser bands, and for heavy atoms may estimate spin–orbit coupling from its effect in r²SCAN."}, "notes": ["G₀W₀ from HSE06, by the DFT code, on the structure that r²SCAN relaxed in the DFT code, with the screening's full dependence on frequency and without spin–orbit coupling or phonons."], "values": {"band_gap_by_G₀W₀_from_HSE06_in_eV": 6.12, "least_direct_gap_by_G₀W₀_from_HSE06_in_eV": 6.12, "excess_of_the_least_direct_gap_over_the_band_gap_by_G₀W₀_from_HSE06_in_eV": 0}, "structure": {"cell": {"a": 5.163, "b": 8.43, "c": 7.267, "beta": 99.53}, "sites": [["Zn", "2a", 0.0233, 0, 0.2616], ["Zn", "2a", 0.4476, 0.176, 0.9859], ["Mo", "2a", 0.4227, 0.67, 0.4832], ["Te", "2a", 0.0141, 0.8886, 0.8574], ["O", "2a", 0.1882, 0.346, 0.954], ["O", "2a", 0.2057, 0.6972, 0.8689], ["O", "2a", 0.2212, 0.5204, 0.5522], ["O", "2a", 0.2454, 0.8484, 0.4473], ["O", "2a", 0.2522, 0.9891, 0.0487], ["O", "2a", 0.2872, 0.1935, 0.3453], ["O", "2a", 0.4966, 0.1096, 0.7337]], "relaxed_in": "r²SCAN", "starting_structure": "a measured one from the Crystallography Open Database"}, "notes_on_the_results": {"notes": ["Band gap by G₀W₀: 6.12 eV, direct, at Γ. Other k-points, in another valley or along a flat band, lie so near an edge in energy that whether the gap is direct is too close to tell. Taken at face value, the valence band is 0.04 eV lower at a point near k = (0.36, 0, −0.36) than at Γ. Here k is in the reciprocal axes of the conventional cell.", "In HSE06, G₀W₀'s two edge states lie 4.80 eV apart. With bare exact exchange in place of HSE06's exchange and correlation they would lie 13.1 eV apart, so screening takes back 6.9 eV. The quasiparticles' weights Z are 0.80 at the top and 0.81 at the bottom.", "Convergence: 20 k-points, with the screening and the empty bands cut off at 100 eV, give an unconverged 6.08 eV. Extrapolating the mesh, from 12 and 20 points, changes that by 0.00 eV. Extrapolating the basis, by runs with harder PAW files and cutoffs of up to 260 eV on a coarser mesh, from r²SCAN, and by a remainder that is fitted to higher cutoffs in small cells, changes it by +0.04 eV. The numerical error is about ±0.06 eV, mostly from the basis."], "on_the_method": {"caveats": ["The numerical error is about ±0.06 eV, mostly from the basis."], "uncertainty_of_the_calculation": {"band gap": "0.06 eV"}}}, "run_times": {"this_calculation": ["G₀W₀@HSE06 quasiparticle energies with their ground state, 2 runs (22 atoms, 804 bands, 100 eV screening cutoff): 77 s (12 k-points) and 92 s (20 k-points) on 16 vCPUs.", "G₀W₀@r²SCAN quasiparticle energies with their ground state, 3 runs (22 atoms, 2 k-points): from 36 s (804 bands, 100 eV screening cutoff) to 2.6 min (1,613 bands, 165 eV screening cutoff) on 4 vCPUs (Intel Xeon), summing to 4.5 min.", "G₀W₀@r²SCAN quasiparticle energies with their ground state (22 atoms, 2 k-points, 3,082 bands, 260 eV screening cutoff): 74 s on 16 vCPUs (AMD EPYC).", "r²SCAN single point with band energies, 2 runs (22 atoms, 36 k-points): 43 s (bands at 1 k-point) and 50 s (bands at 10 k-points) on 4 vCPUs (Intel Xeon).", "r²SCAN+SOC single point with band energies (22 atoms, 36 k-points, with a search for the band edges over many further k-points): 3.5 min on 16 vCPUs (Intel Xeon).", "Together these used 2.4 vCPU-hours."]}}